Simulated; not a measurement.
{"formula": "Ca3MgMnO6", "space_group": "R-3c", "property": "phonon spectrum", "method": {"name": "harmonic phonons by finite displacements in r²SCAN+U", "program": "The DFT code for the forces and phonopy 4.13 for the interpolation, with our own scripts for the force constants and sums", "known_error": "In our tests of r²SCAN on magnetic insulators, mostly with a U, the highest optical frequency at Γ, without any longitudinal shift, was typically 1% from the measured one and at worst 35% (17 crystals), and the entropy, which lacks the spins' part, up to 22% too low (4)."}, "notes": ["The force constants are from frozen waves at 4 distinct wavevectors, on a superlattice that is at least 12 Å across.", "The LO–TO splitting is from Born charges and ε∞ found by perturbation theory with PBEsol+U, on the crystal as relaxed in PBEsol+U, with a U of 3.9 eV on Mn, so the longitudinal modes and the highest frequency are less sure than the rest.", "The optical frequencies at Γ are without the shift of the longitudinal modes.", "The sums over the modes are given whether or not the crystal survives to each temperature, and leave out anharmonicity, thermal expansion and the spins' part.", "An instability between the calculated wavevectors could be missed, as could a weak one to a uniform strain.", "The Debye temperature is that of a Debye spectrum with the same mean frequency, and can lie far from the usual one, which rests on the sound waves.", "The dispersion's lines are in the reciprocal axes of the conventional cell, and run from Γ up to the wave that doubles the primitive cell. A point with * is interpolated, which is least sure for the lowest branches, and can make a real mode imaginary. At ζ = 0 the longitudinal modes have their shift for that direction.", "Wavevectors q are in the reciprocal axes of the conventional cell.", "The remaining notes are on the crystal's structure and ground state.", "In our tests on oxides, the gap in r²SCAN with a U missed measured ones by 0.5 eV on average, and was about as often too wide as too narrow.", "r²SCAN+U can choose the wrong magnetic order, or give one to a crystal that really has none."], "structure": {"cell": {"a": 9.13, "c": 10.518}, "sites": [["Ca", "18e", 0.3632, 0, 0.25], ["Mg", "6a", 0, 0, 0.25], ["Mn", "6b", 0, 0, 0], ["O", "36f", 0.025, 0.1774, 0.3905]], "relaxed_in": "r²SCAN+U (U = 1.7 eV on Mn)", "starting_structure": "a guess, made by putting other elements into another crystal's structure, and relaxing or resizing it with learned potentials"}, "values": {"has_imaginary_modes": false, "highest_frequency_cm-1": 681, "optical_frequencies_at_gamma_cm-1": [176, 176, 176, 181, 181, 182, 184, 198, 198, 204, 204, 206, 214, 228, 228, 229, 230, 237, 237, 249, 249, 256, 256, 261, 273, 295, 296, 296, 298, 298, 312, 341, 341, 343, 343, 383, 392, 399, 399, 413, 413, 424, 424, 454, 454, 455, 455, 465, 481, 499, 512, 512, 535, 539, 540, 540, 578, 580, 580, 586, 586, 671, 676], "highest_longitudinal_frequency_at_gamma_cm-1": 681, "frequencies_at_zone_boundary_cm-1": {"q = (1/2, 0, 1/2)": [107, 107, 129, 129, 167, 167, 175, 175, 194, 194, 200, 200, 207, 207, 209, 209, 220, 220, 225, 225, 230, 230, 243, 243, 256, 256, 275, 275, 288, 288, 298, 298, 313, 313, 327, 327, 364, 364, 377, 377, 419, 419, 427, 427, 437, 437, 445, 445, 459, 459, 467, 467, 507, 507, 527, 527, 541, 541, 567, 567, 580, 580, 658, 658, 677, 677], "q = (0, 1/2, 1)": [122, 130, 138, 145, 151, 155, 159, 165, 179, 188, 190, 200, 207, 209, 209, 211, 222, 231, 234, 234, 239, 242, 251, 255, 255, 275, 276, 278, 282, 286, 291, 294, 302, 317, 332, 337, 342, 356, 379, 390, 395, 398, 400, 422, 423, 423, 446, 455, 460, 464, 479, 492, 506, 509, 514, 518, 529, 532, 583, 585, 586, 594, 650, 675, 676, 681], "q = (0, 0, 3/2)": [131, 131, 167, 167, 167, 167, 185, 185, 185, 185, 200, 200, 205, 205, 205, 205, 206, 206, 236, 236, 236, 236, 246, 246, 258, 258, 258, 258, 283, 283, 298, 298, 298, 298, 332, 332, 374, 374, 374, 374, 415, 415, 415, 415, 429, 429, 451, 451, 454, 454, 454, 454, 512, 512, 512, 512, 514, 514, 620, 620, 629, 629, 629, 629, 680, 680]}, "dispersion_cm-1": {"(ζ, 0, 0)": {"ζ = 0": [0, 0, 0, 176, 176, 177, 181, 182, 182, 184, 198, 199, 204, 204, 206, 214, 228, 228, 229, 230, 237, 241, 249, 249, 256, 261, 273, 295, 295, 296, 296, 298, 312, 339, 341, 341, 343, 354, 383, 392, 399, 401, 413, 413, 424, 424, 454, 454, 455, 465, 476, 481, 499, 512, 535, 539, 539, 540, 540, 578, 580, 586, 586, 671, 676, 681], "ζ = 3/4*": [122, 130, 136, 142, 149, 163, 168, 172, 183, 185, 189, 193, 202, 209, 214, 220, 222, 222, 231, 234, 237, 245, 245, 251, 258, 264, 268, 270, 283, 291, 294, 297, 306, 331, 337, 345, 347, 353, 379, 389, 393, 396, 407, 410, 427, 429, 444, 450, 459, 460, 482, 492, 504, 505, 512, 520, 524, 528, 577, 583, 598, 616, 648, 666, 676, 680], "ζ = 3/2": [122, 130, 138, 145, 151, 155, 159, 165, 179, 188, 190, 200, 207, 209, 209, 211, 222, 231, 234, 234, 239, 242, 251, 255, 255, 275, 276, 278, 282, 286, 291, 294, 302, 317, 332, 337, 342, 356, 379, 390, 395, 398, 400, 422, 423, 423, 446, 455, 460, 464, 479, 492, 506, 509, 514, 518, 529, 532, 583, 585, 586, 594, 650, 675, 676, 681]}, "(ζ, ζ, 0)": {"ζ = 0": [0, 0, 0, 176, 176, 177, 181, 182, 182, 184, 198, 199, 204, 204, 206, 214, 228, 228, 229, 230, 237, 241, 249, 249, 256, 261, 273, 295, 295, 296, 296, 298, 312, 339, 341, 341, 343, 354, 383, 392, 399, 401, 413, 413, 424, 424, 454, 454, 455, 465, 476, 481, 499, 512, 535, 539, 539, 540, 540, 578, 580, 586, 586, 671, 676, 681], "ζ = 1/3*": [97, 102, 142, 157, 159, 163, 173, 176, 179, 185, 187, 196, 200, 206, 208, 213, 213, 227, 229, 236, 237, 249, 250, 257, 257, 265, 273, 278, 284, 288, 297, 299, 309, 326, 331, 339, 345, 355, 379, 392, 394, 397, 404, 419, 421, 434, 440, 457, 458, 465, 477, 490, 506, 511, 518, 519, 531, 533, 575, 578, 582, 598, 638, 674, 677, 681], "ζ = 1/2": [122, 130, 138, 145, 151, 155, 159, 165, 179, 188, 190, 200, 207, 209, 209, 211, 222, 231, 234, 234, 239, 242, 251, 255, 255, 275, 276, 278, 282, 286, 291, 294, 302, 317, 332, 337, 342, 356, 379, 390, 395, 398, 400, 422, 423, 423, 446, 455, 460, 464, 479, 492, 506, 509, 514, 518, 529, 532, 583, 585, 586, 594, 650, 675, 676, 681]}, "(0, 0, ζ)": {"ζ = 0": [0, 0, 0, 176, 176, 179, 181, 181, 182, 184, 198, 198, 204, 204, 206, 227, 228, 228, 229, 230, 237, 237, 249, 249, 256, 256, 262, 273, 295, 296, 296, 298, 298, 312, 341, 341, 343, 343, 383, 399, 399, 413, 413, 424, 424, 454, 454, 455, 455, 465, 481, 498, 499, 512, 512, 535, 540, 540, 578, 580, 580, 586, 586, 671, 674, 676], "ζ = 3/4*": [100, 100, 153, 158, 158, 160, 165, 171, 171, 188, 188, 191, 194, 214, 214, 215, 219, 219, 230, 237, 237, 242, 251, 251, 261, 261, 272, 272, 275, 282, 291, 298, 298, 336, 336, 350, 357, 357, 377, 377, 402, 411, 419, 419, 426, 426, 448, 448, 454, 454, 477, 495, 507, 507, 515, 516, 534, 534, 572, 572, 579, 638, 638, 662, 678, 679], "ζ = 3/2": [131, 131, 167, 167, 167, 167, 185, 185, 185, 185, 200, 200, 205, 205, 205, 205, 206, 206, 236, 236, 236, 236, 246, 246, 258, 258, 258, 258, 283, 283, 298, 298, 298, 298, 332, 332, 374, 374, 374, 374, 415, 415, 415, 415, 429, 429, 451, 451, 454, 454, 454, 454, 512, 512, 512, 512, 514, 514, 620, 620, 629, 629, 629, 629, 680, 680]}}, "density_of_states": {"bin_width_cm-1": 40, "percent_of_modes": [0, 1, 2, 5, 12, 13, 10, 8, 6, 5, 8, 8, 6, 4, 5, 2, 5, 1]}, "mean_frequency_cm-1": 349, "mean_frequency_by_element_cm-1": {"Ca": 227, "Mg": 324, "Mn": 359, "O": 413}, "debye_temperature_of_the_mean_frequency_K": 670, "widest_gap_cm-1": 0, "zero_point_energy_meV_per_atom": 64.9, "vibrational_free_energy_meV_per_atom": {"50 K": 65, "100 K": 64, "200 K": 57, "298 K": 42, "600 K": -39, "1000 K": -202}, "vibrational_entropy_J_per_K_mol_atoms": {"50 K": 0.4, "100 K": 3.1, "200 K": 10.7, "298 K": 17.7, "600 K": 32.9, "1000 K": 45.1}, "isochoric_heat_capacity_J_per_K_mol_atoms": {"50 K": 1.5, "100 K": 6.9, "200 K": 15.3, "298 K": 19.5, "600 K": 23.3, "1000 K": 24.3}, "isochoric_specific_heat_at_298_K_J_per_g_K": 0.724, "mean_on_site_force_constant_N_per_m": {"Ca": 134, "Mg": 168, "Mn": 509, "O": 182}, "rms_displacement_along_one_axis_at_298_K_Å": {"Ca": 0.072, "Mg": 0.072, "Mn": 0.055, "O": 0.077}, "rms_displacement_along_one_axis_at_0_K_Å": {"Ca": 0.045, "Mg": 0.05, "Mn": 0.034, "O": 0.056}, "rms_displacement_by_axis_at_298_K_Å": {"Ca": {"c": 0.072, "perpendicular to c": 0.073}, "Mg": {"c": 0.061, "perpendicular to c": 0.077}, "Mn": {"c": 0.052, "perpendicular to c": 0.056}, "O": {"c": 0.072, "perpendicular to c": 0.08}}}, "ground_state": {"method": "r²SCAN+U", "program": "dft", "energy_above_hull_meV_per_atom": 0, "magnetic_order": "antiferromagnetic"}, "notes_on_the_results": {"notes": ["The zone's boundary is listed only where a wave doubles the cell. The softest mode there has 41% of its kinetic energy on Ca, 33% on O, 15% on Mn and 10% on Mg, and moves the atoms mostly perpendicular to c.", "The spectrum has no gap wider than 6 cm⁻¹.", "The forces are those of its calculated antiferromagnetic order at 0 K."]}, "run_times": {"this_property": ["r²SCAN+U single point, 58 runs (spin-polarised): from 17 s (22 atoms, 128 k-points) to 98 s (44 atoms, 64 k-points) on 16 vCPUs (AMD EPYC), summing to 64 min.", "PBEsol+U single point (22 atoms, 54 k-points, spin-polarised): 16 s on 4 vCPUs (AMD EPYC).", "PBEsol+U single point (22 atoms, 160 k-points, spin-polarised): 12 s on 16 vCPUs (AMD EPYC).", "PBEsol+U relaxation (22 atoms, 54 k-points, spin-polarised, 5 steps): 10 s on 16 vCPUs (AMD EPYC).", "PBEsol+U single point with band energies, 3 runs (22 atoms, 160 k-points, spin-polarised): from 12 s (bands at 19 k-points) to 17 s (bands at 46 k-points) on 16 vCPUs (AMD EPYC), summing to 44 s.", "PBEsol+U DFPT permittivity and Born charges with their ground state (22 atoms, 54 k-points, further k-points of its own for the field's response, spin-polarised): 37 s on 16 vCPUs (AMD EPYC).", "phonopy, phonon spectrum and thermal properties from given force constants (22 atoms): 4 s on 4 vCPUs (AMD EPYC).", "phonopy, phonon density of states from given force constants (22 atoms): 2 s on 4 vCPUs (AMD EPYC).", "phonopy, phonon dispersion from given force constants (22 atoms): 2 s on 4 vCPUs (AMD EPYC).", "Together these used 18 vCPU-hours."]}}